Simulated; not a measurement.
{"material": "amorphous Hf₄₄Al₂₉Si₁₇Zr₁₀ oxynitride with 19% N", "family": "amorphous high-κ oxides", "design": {"base": "Hf", "second": "Al", "second_percent": 29, "third": "Si", "third_percent": 17, "fourth": "Zr", "fourth_percent": 10, "nitrogen": 19}, "nominal_atomic_percent": {"Al": 10.76, "Hf": 16.33, "N": 11.95, "O": 50.93, "Si": 6.31, "Zr": 3.71}, "method": "One cell of this glass, which learned potentials quenched from the melt and DFT then relaxed. One cell's values scatter about the glass's. Springs kept the hot anions from pairing. So fast a quench leaves more disorder than a real glass has, and the composition may really crystallise or unmix. VASP then calculated the cells in r²SCAN+rVV10 at one k-point, without spin. A cell counts as relaxed if no force is over 0.15 eV/Å. A learned potential proposes how the ions follow a strain or a field, and directions in which it slides are pinned. That can leave one cell's modulus a fifth too high. The moduli are Voigt's averages, an upper bound. Neighbours are counted within 1.32 times the cation's usual distance to its three nearest anions, and their means are over the cations. The mean bond length averages each kind of bond's median. The formation energy is from the elements' crystals and molecules, whose runs had their own cutoff and k-meshes, with no correction. The electrons' responses are plain r²SCAN's. The spectrum is of independent electrons on a finer mesh, with the empty bands raised by HSE06's shift. Tauc's line is fitted where α is 30,000 to 200,000 per cm, and no gap is given where it ends well below the cells' lowest transitions. The index is at 633 nm, from ε∞ in a finite field, with that spectrum's dispersion.", "check_against_measurements": {"summary": "Against measurements on dense films and bulk glasses of oxides and oxynitrides, this method's mean error, and its root-mean-square error in a change, were: density 1% low and 5% (45 cases); Young's modulus 18% low and 21% (29 cases); index 1% high and 3% (34 cases); dielectric constant κ 3% low and 37% (76 cases); Tauc gap 13% low and 23% (31 cases, and 1 with no value). Over amorphous materials of all sorts, they were 1% high and 2% for 50 bond lengths, and 1% high and 13% for 53 coordination numbers. No formation energy or thermal conductivity was compared.", "properties": {"density": {"bar": "met", "least_change_taken_as_resolved": "12%"}, "Young's modulus": {"bar": "missed, with an error in a change of 21% (23% among films), against a bar of 11% and 64% for predicting no change", "least_change_taken_as_resolved": "26%"}, "refractive index": {"bar": "missed, with an error in a change of 4.1% among films, against a bar of 3.5% and 19% for predicting no change", "least_change_taken_as_resolved": "7%"}, "dielectric constant κ": {"bar": "missed, with an error in a change of 37% (45% among films), against a bar of 15% and 90% for predicting no change", "least_change_taken_as_resolved": "57%"}, "Tauc gap": {"bar": "missed, with an error in a change of 23%, against a bar of 9% and 39% for predicting no change", "least_change_taken_as_resolved": "26%"}, "mean bond length": {"bar": "missed, with an error in a change of 2.7% among films, against a bar of 2% and 22% for predicting no change", "least_change_taken_as_resolved": "4%"}, "mean coordination number": {"bar": "missed, with an error in a change of 13% (15% among films), against a bar of 10% and 69% for predicting no change", "least_change_taken_as_resolved": "17%"}}}, "atoms_in_the_cell": {"Al": 10, "Hf": 16, "N": 12, "O": 49, "Si": 6, "Zr": 4}, "density_g_per_cm3": 6.549, "youngs_modulus_gpa": 131.111, "mean_coordination": 5.333, "mean_bond_length_angstrom": 2.005, "formation_energy_ev_per_atom": -3.029, "static_dielectric_constant": 15.469, "refractive_index": 2.04, "tauc_gap_ev": 4.349, "bulk_modulus_gpa": 113.953, "shear_modulus_gpa": 50.11, "electronic_dielectric_constant": 4.026, "hse06_gap_between_levels_at_gamma_ev": 3.853, "failures": [], "structure_from_the_learned_potential": {"cubic_cell_side_angstrom": 10.56, "positions_angstrom": {"Al": [[5.168, 10.397, 9.572], [2.519, 8.549, 8.532], [1.786, 3.209, 4.184], [4.819, 7.37, 8.317], [7.96, 7.207, 8.85], [7.777, 1.239, 8.696], [4.292, 1.527, 3.209], [9.019, 3.752, 3.547], [1.686, 7.835, 0.994], [3.486, 3.936, 6.507]], "Hf": [[1.114, 0.074, 4.207], [9.446, 5.374, 6.905], [6.472, 9.706, 1.957], [3.397, 2.789, 10.522], [8.717, 0.95, 2.63], [9.339, 2.161, 6.397], [1.854, 6.296, 5.972], [7.238, 6.06, 2.907], [6.677, 3.196, 1.204], [0.608, 4.328, 1.591], [6.666, 3.61, 5.246], [3.266, 6.013, 3.091], [10.385, 9.706, 8.449], [5.383, 6.376, 0.57], [9.036, 8.36, 5.662], [5.609, 3.113, 8.479]], "N": [[4.402, 1.444, 8.977], [3.61, 7.548, 1.582], [1.557, 7.683, 9.769], [9.097, 8.459, 9.516], [2.963, 7.155, 7.434], [2.084, 9.642, 1.639], [4.5, 10.076, 3.127], [7.553, 2.861, 9.693], [0.153, 0.736, 2.502], [3.751, 5.503, 5.241], [8.742, 4.022, 5.482], [7.128, 1.992, 6.979]], "O": [[0.378, 1.251, 5.589], [1.79, 4.086, 5.729], [6.806, 1.172, 1.669], [4.795, 9.844, 0.649], [5.659, 7.081, 6.858], [7.334, 10.095, 3.706], [4.507, 2.394, 1.659], [5.376, 4.073, 6.735], [8.392, 1.727, 4.512], [2.458, 4.199, 2.851], [5.554, 2.022, 4.411], [1.259, 6.219, 1.871], [8.769, 2.807, 1.923], [0.206, 3.39, 3.44], [5.117, 5.506, 2.444], [8.398, 5.43, 8.862], [6.411, 5.732, 4.829], [4.708, 7.815, 4.508], [1.878, 10.191, 8.163], [9.372, 5.372, 2.704], [7.149, 3.942, 3.255], [10.026, 4.16, 10.518], [9.596, 3.493, 7.969], [0.045, 10.276, 0.014], [1.856, 7.168, 4.118], [6.318, 7.342, 9.441], [10.372, 8.097, 1.463], [8.429, 9.797, 1.354], [2.609, 1.654, 3.807], [0.741, 5.584, 7.647], [9.422, 0.881, 8.142], [2.714, 9.73, 5.245], [4.108, 6.326, 9.599], [6.51, 7.695, 1.78], [10.394, 9.059, 4.216], [0.052, 8.665, 6.857], [3.399, 3.97, 8.347], [8.338, 7.077, 7.08], [7.145, 5.251, 0.965], [5.01, 10.113, 5.916], [8.07, 9.9, 6.378], [8.395, 7.446, 3.876], [4.276, 9.164, 8.601], [10.322, 6.431, 5.354], [2.168, 4.371, 0.166], [5.216, 3.928, 10.331], [6.849, 10.53, 9.369], [3.459, 2.143, 6.354], [1.865, 1.62, 0.492]], "Si": [[9.521, 9.024, 0.449], [5.107, 6.499, 5.495], [1.091, 0.366, 1.168], [3.692, 9.24, 1.768], [4.192, 9.352, 4.673], [8.876, 3.948, 9.419]], "Zr": [[3.479, 0.487, 7.2], [2.164, 5.783, 9.102], [10.443, 7.116, 3.331], [6.785, 0.488, 5.436]]}}, "structure_relaxed_by_dft": {"cubic_cell_side_angstrom": 10.535, "positions_angstrom": {"Al": [[5.154, 10.36, 9.55], [2.494, 8.537, 8.5], [1.773, 3.181, 4.202], [4.777, 7.348, 8.297], [7.915, 7.199, 8.813], [7.77, 1.235, 8.687], [4.292, 1.526, 3.19], [8.986, 3.724, 3.56], [1.686, 7.806, 1.002], [3.457, 3.934, 6.51]], "Hf": [[1.13, 0.067, 4.182], [9.405, 5.374, 6.896], [6.48, 9.677, 1.938], [3.389, 2.818, 10.457], [8.701, 0.959, 2.625], [9.328, 2.161, 6.391], [1.826, 6.298, 5.97], [7.225, 6.04, 2.893], [6.647, 3.189, 1.208], [0.566, 4.292, 1.613], [6.633, 3.611, 5.238], [3.254, 5.971, 3.085], [10.352, 9.686, 8.396], [5.371, 6.342, 0.551], [9.026, 8.349, 5.631], [5.623, 3.091, 8.441]], "N": [[4.399, 1.432, 8.947], [3.602, 7.518, 1.576], [1.536, 7.677, 9.747], [9.072, 8.437, 9.477], [2.96, 7.135, 7.425], [2.083, 9.62, 1.652], [4.501, 10.048, 3.128], [7.545, 2.848, 9.683], [0.161, 0.744, 2.479], [3.727, 5.47, 5.237], [8.7, 4.027, 5.477], [7.11, 2.009, 6.975]], "O": [[0.391, 1.232, 5.573], [1.759, 4.071, 5.741], [6.81, 1.172, 1.664], [4.793, 9.818, 0.655], [5.649, 7.055, 6.852], [7.331, 10.067, 3.701], [4.513, 2.389, 1.638], [5.357, 4.099, 6.741], [8.379, 1.739, 4.505], [2.435, 4.165, 2.864], [5.547, 2.006, 4.399], [1.256, 6.189, 1.87], [8.78, 2.82, 1.908], [0.194, 3.369, 3.467], [5.101, 5.467, 2.427], [8.341, 5.424, 8.825], [6.381, 5.708, 4.806], [4.684, 7.778, 4.501], [1.858, 10.177, 8.138], [9.351, 5.346, 2.703], [7.126, 3.919, 3.242], [10.014, 4.206, 10.471], [9.578, 3.504, 7.946], [0.065, 10.243, 10.522], [1.851, 7.147, 4.105], [6.28, 7.344, 9.427], [10.352, 8.078, 1.457], [8.426, 9.785, 1.336], [2.61, 1.637, 3.795], [0.724, 5.602, 7.641], [9.418, 0.909, 8.141], [2.712, 9.692, 5.231], [4.075, 6.294, 9.578], [6.503, 7.668, 1.776], [10.382, 9.035, 4.193], [0.094, 8.607, 6.827], [3.35, 3.939, 8.352], [8.305, 7.091, 7.052], [7.138, 5.233, 0.955], [5.023, 10.07, 5.914], [8.137, 9.941, 6.366], [8.369, 7.429, 3.868], [4.247, 9.143, 8.582], [10.278, 6.417, 5.338], [2.147, 4.375, 0.196], [5.212, 3.928, 10.295], [6.836, 10.496, 9.34], [3.479, 2.149, 6.335], [1.88, 1.615, 0.461]], "Si": [[9.512, 9.004, 0.431], [5.087, 6.466, 5.493], [1.1, 0.371, 1.149], [3.69, 9.207, 1.77], [4.196, 9.324, 4.671], [8.845, 3.949, 9.396]], "Zr": [[3.472, 0.485, 7.184], [2.118, 5.77, 9.116], [10.42, 7.096, 3.319], [6.783, 0.494, 5.424]]}}, "run_times": ["melt and quench on the learned potential PET-MAD-S 1.6 (with VASP's single points, to correct its pressure), 6 runs (97 to 102 atoms): 3,400 to 7,755 s each on 4 vCPUs (AMD EPYC, Intel Xeon).", "r²SCAN+rVV10 relaxation in VASP, 6 runs (97 to 102 atoms): 273 to 464 s each on 16 vCPUs (AMD EPYC, Intel Xeon).", "r²SCAN response to a field in VASP, 4 runs (97 to 102 atoms): 967 to 1,720 s each on 16 vCPUs (AMD EPYC, Intel Xeon).", "r²SCAN+rVV10 force constants in VASP, 4 runs (97 to 102 atoms): 440 to 806 s each on 16 vCPUs (AMD EPYC, Intel Xeon).", "r²SCAN+rVV10 elastic constants in VASP, 6 runs (97 to 102 atoms): 675 to 4,859 s each on 16 vCPUs (AMD EPYC, Intel Xeon).", "HSE06 levels in VASP, 4 runs (97 to 102 atoms): 112 to 152 s each on 16 vCPUs (Intel Xeon).", "r²SCAN optical spectrum in VASP, 4 runs (97 to 102 atoms): 450 to 1,408 s each on 16 vCPUs (AMD EPYC, Intel Xeon)."]}